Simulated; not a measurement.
{"property": "how strain changes a point defect's energies", "host": "fcc Pt", "formula": "Pt", "defect": "Al on a site of Pt", "symbol": "Al_Pt", "method": "Plane-wave PAW DFT, in a supercell of 108 sites with 6×6×6 k-points, Methfessel–Paxton smearing of 0.2 eV and the defect's own symmetry, at 0 K and without vibrations, dispersion or spin–orbit coupling. It started on that site and was rattled and relaxed, and no other site was searched. PBEsol relaxed the atoms to 0.005 eV/Å without strain, and to 0.01 at each strain of the series. r²SCAN and RPBE each moved the atoms again, without strain. Each method has its own lattice and elastic constants, and its cutoff's middle is 390 eV in PBEsol, 570 eV in r²SCAN and 390 eV in RPBE. Each relaxed cell was searched for lower electronic states of that symmetry. A strained one starts from the unstrained structure and magnetic order, so another form may come lower under strain. Dipoles come from the stress less the perfect supercell's, averaged over the defect's own symmetry.", "known_error": "On about 4×4×4 k-points the main method (PBEsol, or RPBE in Fe, Co and Ni) missed 63 measured volumes of solutes and vacancies in elemental metals by just over 25% of their mean size on average, with every clear sign right, which narrowly fails a mark that was set beforehand. It was worst in iron and for both vacancies that were checked, whose contractions came out about twice the measured ones. No compound was checked. The series' departures from straight lines depend on the k-mesh, and are unsure.", "definitions": "Strain and stress are positive in tension. The conventional cell's a lies along x and its b in the plane of x and y, and tensors are listed as xx, yy, zz, yz, xz and xy. The elastic dipole is minus the formation energy's slope in the strain, with the atoms' chemical potentials fixed. The relaxation volume is that energy's slope in the pressure, where 1 Å³ is 6.24 meV/GPa. It's the crystal's change of volume at a fixed number of sites. An atom's listed neighbours are only its nearest, and may leave out bonds that are over about a tenth longer. Under biaxial strain the crystal is a film on the named plane with a free face, and under uniaxial stress a bar along the named direction with free sides, both by linear elasticity.", "notes": ["r²SCAN has no value for the defect, since the perfect supercell fell into another electronic state."], "host_crystal": {"space_group": "Fm-3m", "a_b_c_Å": {"PBEsol": [3.918, 3.918, 3.918], "r²SCAN": [3.94, 3.94, 3.94], "RPBE": [3.992, 3.992, 3.992]}, "volume_per_atom_Å3": {"PBEsol": 15.03, "r²SCAN": 15.29, "RPBE": 15.91}, "bulk_modulus_GPa": {"PBEsol": 288, "r²SCAN": 272, "RPBE": 231}, "elastic_constants_in_PBEsol_GPa": {"C11": 359, "C12": 253, "C44": 76}}, "structure_in_PBEsol": {"point_group_within_0.04_Å": "m-3m", "in_words": "One Al has 12 Pt at 2.73 Å, and lies on a site of Pt, which in the perfect crystal has 12 neighbours at a mean 2.77 Å.", "nearest_atoms_Å": ["Al 0.00 0.00 0.00", "Pt 1.93 1.93 0.00", "Pt 1.93 0.00 1.93", "Pt 1.93 0.00 -1.93", "Pt -1.93 1.93 0.00", "Pt -1.93 -1.93 0.00", "Pt 0.00 -1.93 -1.93", "Pt -1.93 0.00 1.93", "Pt 0.00 1.93 1.93", "Pt 0.00 -1.93 1.93", "Pt 1.93 -1.93 0.00", "Pt -1.93 0.00 -1.93", "Pt 0.00 1.93 -1.93"]}, "Bader_charges_and_volumes_in_PBEsol": "Al +2.17 e and 5.0 Å³", "elastic_dipole_eV": {"PBEsol": [-3.0, -3.0, -3.0, 0.0, 0.0, 0.0], "RPBE": [-2.9, -2.9, -2.9, 0.0, 0.0, 0.0]}, "relaxation_volume_Å3": {"PBEsol": -1.7, "RPBE": -2.0}, "slopes_of_the_formation_energy": {"meV_per_%_of_biaxial_strain": {"(1 1 1)": {"PBEsol": 23, "RPBE": 22}}, "meV_per_%_of_strain_under_uniaxial_stress": {"[1 0 0]": {"PBEsol": 5, "RPBE": 5}}}, "agreement_of_the_methods": "Each of the defect's volumes and slopes has 2 methods. Of the 2 that aren't close to zero, they agree on every sign, and their range is a median 13% of the largest size.", "series_in_PBEsol": {"hydrostatic_pressure": {"volume_change_%": [-1.5, 0.0, 1.5], "pressure_GPa": [4.5, 0.0, -4.13], "defect": {"change_in_formation_energy_meV": [-48, 0, 42], "mean_distance_from_Al_to_its_12_nearest_Pt_Å": [2.717, 2.731, 2.744]}}, "biaxial_strain_on_(1 1 1)": {"strain_%": [-2.0, -1.0, 0.0, 1.0, 2.0], "stress_GPa": [-8.05, -3.65, 0.0, 3.17, 6.1], "volume_change_per_unit_strain": 0.78, "defect": {"change_in_formation_energy_meV": [-38, -20, 0, 28, 63], "mean_distance_from_Al_to_its_12_nearest_Pt_Å": [2.716, 2.723, 2.731, 2.738, 2.745]}}, "uniaxial_stress_along_[1 0 0]": {"strain_%": [-1.0, 0.0, 1.0], "stress_GPa": [-1.44, 0.0, 1.56], "volume_change_per_unit_strain": 0.17, "defect": {"change_in_formation_energy_meV": [-5, 0, 5], "mean_distance_from_Al_to_its_12_nearest_Pt_Å": [2.729, 2.731, 2.732]}}}, "run_times": ["PBEsol relaxation, in the DFT code (108 atoms): 39 s on 32 vCPUs (AMD EPYC).", "PBEsol relaxation and search for lower states of the perfect supercell, in the DFT code (108 atoms): 134 s on 32 vCPUs (AMD EPYC).", "PBEsol relaxation and search for lower states, in the DFT code (108 atoms): 261 s on 32 vCPUs (AMD EPYC).", "PBEsol relaxations and searches for lower states under strain of the perfect supercell, in the DFT code, 3 runs (108 atoms): 250 to 913 s each on 32 vCPUs (AMD EPYC).", "PBEsol relaxations and searches for lower states under strain, in the DFT code, 3 runs (108 atoms): 671 to 1,347 s each on 32 vCPUs (Intel Xeon).", "r²SCAN relaxation and search for lower states of the perfect supercell, in the DFT code (108 atoms): 487 s on 32 vCPUs (Intel Xeon).", "r²SCAN relaxation and search for lower states, in the DFT code (108 atoms): 1,326 s on 32 vCPUs (Intel Xeon).", "RPBE relaxation and search for lower states of the perfect supercell, in the DFT code (108 atoms): 155 s on 32 vCPUs (AMD EPYC).", "RPBE relaxation and search for lower states, in the DFT code (108 atoms): 389 s on 32 vCPUs (AMD EPYC)."]}